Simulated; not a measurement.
{"formula": "Na2RaCoV2O8", "space_group": "P-3", "property": "Bader charges", "method": {"name": "r²SCAN+U (U = 2.3 eV on Co and 1 eV on V), with Bader's analysis of the density", "program": "our DFT code", "known_error": "In our tests on over 100 crystals, our DFT code's and VASP's mean charges of an element differed by 0.01 e in the median, and by about 0.3 e at most, in perchlorates, where our DFT code's match a calculation with all the electrons."}, "notes": ["Sites are numbered by element in the order of the structure's list, and are given only where an element's atoms differ by 0.05 e or more.", "A Bader charge is not an oxidation state: in a salt it's usually smaller, and in an alloy it also counts how the atoms share the space.", "Our own script averages the atoms' charges, and gives any maximum of the density on a bond between two like atoms of a non-metal or metalloid to those atoms.", "The values leave out spin–orbit coupling.", "The remaining notes are on the crystal's structure and ground state.", "Nearly all the compounds of Ra from which the hull is built are copies of like elements' compounds, so a missing competing phase is likelier than usual.", "In our tests on oxides, the gap in r²SCAN with a U missed measured ones by 0.5 eV on average, and was about as often too wide as too narrow.", "r²SCAN+U can choose the wrong magnetic order, or give one to a crystal that really has none.", "With a U, an order of the d orbitals can distort a crystal far more than it really does."], "caution": "The crystal's structure or ground state is in some doubt; see the notes after the results.", "values": {"mean_charges_e": {"Na": 0.89, "Ra": 1.67, "Co": 1.49, "V": 2.23, "O": -1.18}, "charges_of_unlike_sites_e": {"O1": -1.13, "O2": -1.19}, "mean_basin_volumes_Å3": {"Na": 8.6, "Ra": 26.3, "Co": 9.0, "V": 7.4, "O": 15.4}}, "structure": {"cell": {"a": 5.543, "c": 7.161}, "sites": [["Na", "2d", "1/3", "2/3", 0.3282], ["Ra", "1a", 0, 0, 0], ["Co", "1b", 0, 0, 0.5], ["V", "2d", "1/3", "2/3", 0.7566], ["O", "2d", "1/3", "2/3", 0.9924], ["O", "6g", 0.0989, 0.3401, 0.6745]], "relaxed_in": "r²SCAN+U (U = 2.3 eV on Co and 1 eV on V)", "starting_structure": "a guess, made by putting other elements into another crystal's structure, with its cell estimated from like compounds, by learned potentials and a fit to DFT's volumes"}, "ground_state": {"method": "r²SCAN+U", "program": "our DFT code", "energy_above_hull_meV_per_atom": 0, "magnetic_order": "ferromagnetic", "kind_of_order_is_decided_in_this_method": false}, "notes_on_the_results": {"notes": ["The remaining notes are on the crystal's structure and ground state.", "The crystal's relaxation began in space group P-3m1 with 14 atoms in the primitive cell, and didn't keep that symmetry.", "The magnetic order is undecided, since the lowest states are too close to rank with confidence.", "The gap depends on the order: in r²SCAN+U and on the same k-points, another state, with opposed spins and no net moment, has a gap that is 0.06 eV wider."]}, "run_times": {"this_property": ["Our DFT code, r²SCAN+U single point with Bader charges (14 atoms, 224 k-points, spin-polarised): 2.2 min on 16 vCPUs (Intel Xeon)."]}}